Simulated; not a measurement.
{"formula": "Ca2Zn6Si3", "space_group": "P-62m", "property": "Bader charges", "method": {"name": "r²SCAN, with Bader's analysis of the density", "program": "our DFT code", "known_error": "In our tests on over 100 crystals, our DFT code's and VASP's mean charges of an element differed by 0.01 e in the median, and by about 0.3 e at most, in perchlorates, where our DFT code's match a calculation with all the electrons."}, "notes": ["Sites are numbered by element in the order of the structure's list, and are given only where an element's atoms differ by 0.05 e or more.", "A Bader charge is not an oxidation state: in a salt it's usually smaller, and in an alloy it also counts how the atoms share the space.", "Our own script averages the atoms' charges, and gives any maximum of the density on a bond between two like atoms of a non-metal or metalloid to those atoms.", "Electrons between the atoms, as in an electride, count as an atom's unless the density has a maximum there."], "structure": {"cell": {"a": 7.458, "c": 4.103}, "sites": [["Ca", "2c", "1/3", "2/3", 0], ["Zn", "3f", 0.1919, 0, 0], ["Zn", "3g", 0.6963, 0, 0.5], ["Si", "3g", 0.3642, 0, 0.5]], "relaxed_in": "r²SCAN", "starting_structure": "a calculated one, made by putting other elements into a structure from the Materials Project or the Crystallography Open Database and relaxing it with the learned potential PET-OMat"}, "values": {"mean_charges_e": {"Ca": 1.39, "Zn": -0.03, "Si": -0.87}, "charges_of_unlike_sites_e": {"Zn1": -0.11, "Zn2": 0.04}, "mean_basin_volumes_Å3": {"Ca": 13.9, "Zn": 16.7, "Si": 23.2}}, "ground_state": {"method": "r²SCAN", "program": "our DFT code", "energy_above_hull_meV_per_atom": 6, "magnetic_order": "none"}, "run_times": {"this_property": ["Our DFT code, r²SCAN single point with Bader charges (11 atoms, 588 k-points): 42 s on 4 vCPUs (AMD EPYC)."]}}